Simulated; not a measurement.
{"formula": "C8H16N2O2", "space_group": "P2_1/c", "property": "refractive index and optical absorption", "method": {"name": "r²SCAN+rVV10 by independent particles, moved to HSE06's gap, without excitons, local fields, phonons or spin–orbit coupling", "program": "dft", "known_error": "In our tests on three crystals of molecules or rare-gas atoms the refractive index was 6 to 9% too high, partly because their relaxed cells are denser than the measured ones."}, "notes": ["The onsets rest on HSE06's gap, which is too narrow in such crystals, and leave out excitons, which lower a real edge and so take back much of that error, or reverse it. In our two tests, that gap lay 0.3 and 0.4 eV above the measured edge of absorption.", "The remaining notes are on the crystal's structure and ground state.", "In a crystal of molecules, the gap in r²SCAN+rVV10 was typically 35 to 45% narrower than by G₀W₀ in our tests."], "values": {"refractive_index_at_long_wavelengths": 1.58, "electronic_permittivity": 2.51, "refractive_index_at_589_nm": 1.6, "refractive_index_at_589_nm_by_polarisation": {"at 42° from c": 1.57, "along b": 1.58, "at 18° from a": 1.66}, "birefringence_at_long_wavelengths": 0.079, "birefringence_at_589_nm": 0.09, "abbe_number": 43, "onset_of_direct_absorption_at_1_per_μm_eV": 5.53, "onset_above_band_gap_eV": 0.0, "onset_of_direct_absorption_at_10_per_μm_eV": 5.53, "direct_absorption_at_589_nm_per_μm": 0, "efficiency_of_an_ideal_solar_cell_0.5_μm_thick_by_direct_absorption_percent": 0.0}, "structure": {"cell": {"a": 4.709, "b": 10.693, "c": 10.329, "beta": 114.34}, "sites": [["C", "4e", 0.0218, 0.1171, 0.3816], ["C", "4e", 0.0863, 0.6664, 0.7168], ["C", "4e", 0.2083, 0.6998, 0.2318], ["C", "4e", 0.2581, 0.6452, 0.3768], ["H", "4e", 0.0471, 0.6263, 0.6137], ["H", "4e", 0.1339, 0.1635, 0.7714], ["H", "4e", 0.0348, 0.639, 0.3855], ["H", "4e", 0.2545, 0.6079, 0.7995], ["H", "4e", 0.3206, 0.5474, 0.058], ["H", "4e", 0.3589, 0.5516, 0.391], ["H", "4e", 0.4289, 0.6982, 0.2203], ["H", "4e", 0.4135, 0.7056, 0.4617], ["O", "4e", 0.3028, 0.115, 0.4068], ["N", "4e", 0.0973, 0.5408, 0.0504]], "relaxed_in": "r²SCAN+rVV10", "starting_structure": "a measured one from the Crystallography Open Database"}, "ground_state": {"method": "r²SCAN+rVV10", "program": "dft", "energy_above_hull_meV_per_atom": 116, "magnetic_order": "none"}, "notes_on_the_results": {"notes": ["Every transition is moved up by 1.02 eV, which makes the least direct gap 5.53 eV, as in HSE06. That is also its band gap.", "The transition across r²SCAN+rVV10's least direct gap, at Γ, is allowed: its Kane energy 2|p|²/m is 2.01 eV, as a mean over polarisations. Several states lie at each end, and the Kane energy is summed over those at one end.", "Some polarisation reaches 1 per μm at 5.53 eV, and at 6.35 eV all of them do, a spread of 0.82 eV. The first polarisation lies at 28° from a and the last nearly perpendicular to the bc plane, 44° apart. In between, the strongest absorption falls back to 0.03 per μm, at 6.17 eV.", "Up to 13 eV, the mean ε₂, smoothed by 0.1 eV, has peaks of 3.0 at 5.7 eV, 0.83 at 8.3 eV, 1.7 at 9.1 eV and 2.2 at 11.1 eV.", "The remaining notes are on the crystal's structure and ground state.", "Its volume ends 8% smaller than in the measured structure from which it began. The calculation leaves out thermal and zero-point expansion."]}, "run_times": {"this_property": ["HSE06 single point with band energies (56 atoms, 12 k-points, bands at 4 k-points): 17 s on 16 vCPUs (AMD EPYC).", "r²SCAN+rVV10 single point with independent-particle optics (56 atoms, 40 k-points, 20-point k-mesh for the optics, 194 bands, k·p interpolation between the k-points): 31 s on 16 vCPUs (AMD EPYC).", "r²SCAN+rVV10 single point with independent-particle optics (56 atoms, 40 k-points, 1 k-point for the optics, 86 empty bands): 20 s on 16 vCPUs (AMD EPYC).", "Together these used 18 vCPU-minutes."]}}